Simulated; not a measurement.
{"formula": "SrMg3SiN4", "space_group": "I4_1/a", "property": "an insulator's optical gap, which is its quasiparticle gap less the exciton's binding", "method": {"name": "G₀W₀ with the Bethe–Salpeter equation, starting from the crystal as relaxed in r²SCAN", "program": "dft", "as_run": ["Optical gap by G₀W₀ and the Bethe–Salpeter equation, in the DFT code, from r²SCAN's states on its structure from r²SCAN. Spin–orbit coupling, phonons and the ions' screening are left out."], "by_quantity": ["optical gap: G₀W₀ and the Bethe–Salpeter equation, for the lowest exciton, which may be dark or indirect; estimated for the indirect exciton, with the direct one at 4.36 eV"], "in_general": "The lowest singlet exciton's binding energy is taken off G₀W₀'s gap from r²SCAN, which copper can make 1 eV too low. Spin–orbit coupling, phonons and the ions' screening are left out. The result missed 45 measured optical gaps above 3 eV by 0.4 eV on average, against HSE06's 0.8. It was 0.3 eV too high in d⁰ and f⁰ oxides under 5 eV, probably partly because our basis is incomplete, and averaged 0.3 too low above 5 eV. The DFT code calculates the quasiparticle levels and solves the equation. Our own scripts extrapolate both in k-points and basis, subtract the binding from the gap, and use the Wannier–Mott formula for an exciton that is too wide.", "caveats": ["Those differ slightly, which adds to the error of any difference between the runs, and can by itself fail a check.", "No parameter was fitted to measurement, but r²SCAN is G₀W₀'s usual start here because it came nearest to measured gaps in tests, which may have included this crystal."]}, "notes": ["Optical gap by G₀W₀ and the Bethe–Salpeter equation, in the DFT code, from r²SCAN's states on its structure from r²SCAN. Spin–orbit coupling, phonons and the ions' screening are left out."], "caution": "Some of these results are doubtful; see the notes after them.", "structure": {"origin_choice": 2, "cell": {"a": 11.519, "c": 13.543}, "sites": [["Sr", "16f", 0.2393, 0.0113, 0.3248], ["Mg", "16f", 0.0032, 0.3898, 0.8204], ["Mg", "16f", 0.0213, 0.4104, 0.5604], ["Mg", "16f", 0.0264, 0.4044, 0.0621], ["Si", "16f", 0.0358, 0.427, 0.3064], ["N", "16f", 0.0436, 0.096, 0.4171], ["N", "16f", 0.0531, 0.0767, 0.2001], ["N", "16f", 0.0804, 0.0749, 0.6856], ["N", "16f", 0.0934, 0.086, 0.9485]], "relaxed_in": "r²SCAN", "starting_structure": "a measured one from the Crystallography Open Database"}, "values": {"optical_gap_by_G₀W₀_and_the_Bethe–Salpeter_equation_in_eV": "4.02 (estimated for the indirect exciton, with the direct one at 4.36 eV)", "energy_of_the_lowest_direct_exciton_by_G₀W₀_and_the_Bethe–Salpeter_equation_in_eV": 4.36, "excess_of_the_least_direct_gap_over_the_band_gap_by_G₀W₀_before_the_exciton_in_eV": 0.34, "binding_energy_of_the_exciton_that_the_optical_gap_counts_in_eV": 0.3, "band_gap_by_G₀W₀_before_the_exciton_in_eV": 4.32, "is_found_to_have_a_dark_or_weak_lowest_exciton_with_no_bright_line_within_0.4_eV_(counted_as_no_if_its_brightness_isn't_calculated)": false}, "notes_on_the_results": {"notes": ["Band gap by G₀W₀: 4.32 eV, indirect, from the zone-boundary point k = (0, 0, 1) to Γ. The least direct gap is 4.66 eV, at Γ. Here k is in the reciprocal axes of the conventional cell.", "On r²SCAN's bands, all moved by one shift, the equation binds the lowest singlet exciton by 0.31 eV below the least direct gap, with an electronic permittivity of 4.21 in the random-phase approximation, after numerical corrections to the 0.37 and 0.33 eV that meshes of 16 and 27 k-points give. G₀W₀'s own levels, by a run on a coarse mesh, hardly change that.", "Whether the lowest singlet is bright is not settled, since a finer mesh or more bands may change the order of the lowest levels.", "Optical gap: 4.02 eV, with a numerical error of about 0.08 eV. That is an estimate of the indirect exciton's energy. Only the direct exciton is calculated, which lies at 4.36 eV, and the indirect one is taken to be bound as strongly. A compact exciton gains less from an indirect gap, so the real edge may lie somewhat higher. Light makes an indirect exciton only with a phonon, so absorption begins weakly."], "on_the_method": {"caveats": ["Optical gap: 4.02 eV, with a numerical error of about 0.08 eV. That is an estimate of the indirect exciton's energy."], "uncertainty_of_the_calculation": {"optical gap": "0.08 eV"}}}, "run_times": {"this_calculation": ["G₀W₀@r²SCAN quasiparticle energies with their ground state, 2 runs (72 atoms, 2,296 bands, 100 eV screening cutoff): 68 s (4 k-points) and 2.3 min (2×2×2 k-mesh) on 60 vCPUs (Intel Xeon).", "G₀W₀@r²SCAN quasiparticle energies with their ground state (72 atoms, 1 k-point, 2,296 bands, 100 eV screening cutoff): 22 s on 16 vCPUs (AMD EPYC).", "G₀W₀@r²SCAN quasiparticle energies with their ground state (72 atoms, 1 k-point, 2,451 bands, 105 eV screening cutoff): 9.9 min on 16 vCPUs (AMD EPYC).", "G₀W₀@r²SCAN quasiparticle energies with their ground state, 2 runs (72 atoms, 1 k-point): 23 min (4,580 bands, 165 eV screening cutoff) and 69 min (8,809 bands, 260 eV screening cutoff) on 60 vCPUs.", "r²SCAN single point with band energies, 3 runs (72 atoms, 4×4×4 k-mesh): from 21 s (bands at 1 k-point) to 57 s (bands at 53 k-points) on 16 vCPUs (AMD EPYC), summing to 1.8 min.", "r²SCAN DFPT permittivity and Born charges with their ground state (72 atoms, 16 k-points, 16-point k-mesh for the field's response in a reduced basis): 11 min on 16 vCPUs (AMD EPYC).", "BSE@r²SCAN singlet and triplet excitons with their ground state and RPA screening, 4 runs (72 atoms, 47 valence and 11 conduction bands, 722 empty bands in the screening, 50 eV screening cutoff): from 3.6 min (2×2×2 k-mesh) to 11 min (3×3×3 k-mesh) on 16 vCPUs, summing to 28 min.", "BSE@r²SCAN singlet and triplet excitons with their ground state and RPA screening (72 atoms, 2×2×2 k-mesh, 96 valence and 43 conduction bands, 2,354 empty bands in the screening, 110 eV screening cutoff): 33 min on 32 vCPUs (AMD EPYC).", "BSE@G₀W₀@r²SCAN singlet exciton with its quasiparticle energies and ground state (72 atoms, 16 k-points, 47 valence and 11 conduction bands, 2,040 empty bands in the screening, 100 eV screening cutoff): 81 min on 16 vCPUs (AMD EPYC).", "Together these used 148 vCPU-hours."]}}